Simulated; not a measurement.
{"formula": "SrZnHf2N4", "space_group": "Cmcm", "property": "orbital make-up of the electronic states", "method": {"name": "r²SCAN, with Löwdin's projections of the states", "program": "our DFT code", "known_error": "In our tests on 61 crystals, our DFT code and VASP agreed within 0.05 eV on a centre and 1 point on a share nine times in ten, but another choice of orbitals often changes a share by 10 to 60% of itself, and typically moves a centre by 0.1 eV, or by 0.3 for an early metal's d and 0.7 for a metal's p."}, "notes": ["Our DFT code projects the states on free atoms' orbitals, made orthogonal by Löwdin's method, and our own script averages over energy, so counts and shares are approximate.", "A shell's centre is the mean energy of the middle 80% of its filled states, over all its element's atoms, and its marks are the means around their 10% and 90% points. Its count includes its share of the bonds, so a formally empty shell has one too.", "What a shell has below the lowest energy that is counted, as in the 2s bands of N, O and F, is left out, so its count can be short.", "In our tests against measurement (in arXiv:1505.05245 and arXiv:2007.11150), r²SCAN put the d states of Zn and Cd 1.6 to 3.2 eV too high.", "Energies are from the valence-band top, and states are counted down to −12 eV, or −17 for Zn 3d. A shell may have gaps between its marks, so its centre is a mean and needn't be a level. Weight in a distant band can pull a mark far out, and the centre too.", "The shares of the highest filled and the lowest empty state are means over any states that are degenerate with them. Those within 0.3 eV can differ, since a flatter band nearby can outweigh that state.", "The rest of the states lies in shells that aren't named, such as most elements' outer s, or in no orbital, as between the atoms. Most metals' empty p shells aren't projected on, so their neighbours' counts and shares take in part of that weight.", "The empty d shell of Sr is projected on for the shares, and not for the counts.", "The d shell of Sr is wide enough to take in part of the neighbours' states, so its weight in the filled states can be too high.", "These states are calculated without spin–orbit coupling, which would split Hf 5d."], "structure": {"cell": {"a": 3.307, "b": 11.067, "c": 11.354}, "sites": [["Sr", "4c", 0, 0.1017, 0.25], ["Zn", "4c", 0, 0.834, 0.25], ["Hf", "8f", 0, 0.3661, 0.0506], ["N", "4a", 0, 0, 0], ["N", "4c", 0, 0.4301, 0.25], ["N", "8f", 0, 0.2585, 0.6022]], "relaxed_in": "r²SCAN", "starting_structure": "a calculated one from the Alexandria database"}, "values": {"filled_shells": {"Zn 3d": {"electrons_per_atom": 9.9, "centre_eV": -6.61, "lower_mark_eV": -7.0, "upper_mark_eV": -4.5}, "Hf 5d": {"electrons_per_atom": 2.1, "centre_eV": -3.36, "lower_mark_eV": -5.4, "upper_mark_eV": -1.6}, "N 2p": {"electrons_per_atom": 4.4, "centre_eV": -2.67, "lower_mark_eV": -5.3, "upper_mark_eV": -0.8}}, "shares_within_0.3_eV_of_the_valence_band_top_percent": {"N 2p": 85, "Zn 3d": 6, "Sr 4d": 3, "Hf 5d": 2, "the rest": 3}, "shares_within_0.3_eV_of_the_conduction_band_bottom_percent": {"Hf 5d": 63, "N 2p": 18, "Sr 4d": 12, "Zn 3d": 1, "the rest": 6}, "shares_of_the_highest_filled_state_percent": {"N 2p": 90, "Zn 3d": 6, "Sr 4d": 1, "the rest": 3}, "shares_of_the_lowest_empty_state_percent": {"Hf 5d": 62, "N 2p": 17, "Sr 4d": 13, "Zn 3d": 2, "the rest": 5}}, "ground_state": {"method": "r²SCAN", "program": "our DFT code", "energy_above_hull_meV_per_atom": 0, "magnetic_order": "none"}, "notes_on_the_results": {"notes": ["The remaining notes are on the crystal's structure and ground state.", "At its size, the gap in r²SCAN is typically 20 to 40% too narrow, by our tests, and can be under half the real one."]}, "run_times": {"this_property": ["Our DFT code, r²SCAN single point with density of states, 2 runs (16 atoms, 243 k-points, 1,620-point k-mesh for the density of states): 43 to 44 s each on 16 vCPUs (AMD EPYC).", "Of these, the runs added for the analysis of the shells (methods run: r²SCAN) used 11 vCPU-minutes.", "Of these, the runs added for the analysis of the band edges (methods run: r²SCAN) used 12 vCPU-minutes.", "A calculation may also rest on runs that weren't added for it."]}}